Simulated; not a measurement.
{"formula": "BaZn3Sn4O12", "space_group": "Im-3", "property": "doping limits", "method": {"name": "r²SCAN supercells of the charged native defects, at one k-point, corrected for their size, and set against HSE06's band edges", "program": "VASP 6.6.1, with our DFT code for the band edges and the permittivity, and pydefect 0.10.1 for the correction", "known_error": "Where two crystals' limits differed by 0.75 eV or more, the one with the lower value had reached the higher measured carrier density in 26 of 26 p-type pairs, mostly against three oxides, and 36 of 47 n-type ones, and in wide gaps the limits can be too hopeful by 0.7 eV or more."}, "notes": ["A limit is the Fermi level at which the first of these native defects costs nothing, and says nothing of whether a dopant dissolves or is shallow.", "The remaining notes are on the crystal's structure and ground state.", "The gap of an oxide of Zn, Cd, In or tetravalent Sn in r²SCAN is often half the real one."], "caution": "Some of these results are doubtful; see the notes after them.", "values": {"host_band_gap_eV": 2.95, "p_type_limit_above_valence_band_eV": 1.78, "n_type_limit_below_conduction_band_eV": -0.44, "growth_for_these_limits": "the best for each doping"}, "structure": {"cell": {"a": 7.794}, "sites": [["Ba", "2a", 0, 0, 0], ["Zn", "6b", 0, 0.5, 0.5], ["Sn", "8c", 0.25, 0.25, 0.25], ["O", "24g", 0, 0.1814, 0.3104]], "relaxed_in": "r²SCAN", "starting_structure": "a calculated one from the Alexandria database"}, "ground_state": {"method": "r²SCAN", "program": "our DFT code", "energy_above_hull_meV_per_atom": 79, "magnetic_order": "none"}, "notes_on_the_results": {"notes": ["The limits are from vacancies of Ba, Zn, Sn and O; interstitial Ba, Zn, Sn and O; the antisites O on Ba, O on Zn, O on Sn, Ba on O, Zn on O, Sn on O, Sn on Ba, Sn on Zn, Ba on Sn and Zn on Sn. Net charges are in brackets, with any spin. With its electrons paired, each is taken at its usual charges, or, if it has none, at growing charges of both signs, up to one that is too great for it, and beyond 4 only as far as its ions' full charges lead. Unpaired electrons are tried where one of those states has a level for them. A listed state needn't be the defect's stable one anywhere in the gap, and at a high charge may include carriers that the host traps beside it. The supercell has 80 atoms, and its images lie 11.0 Å apart. There, at one mean-value k-point, away from Γ, VASP relaxed 92 defect structures with PBEsol, and then, with r²SCAN, each defect's best at each charge that it held. A relaxation stops, often at its first step in the second functional, once it is predicted to gain under 4 meV more in the first or 8 meV in the second, and that gain is counted. One that runs out of steps may have up to 50 meV left. The size correction (after Kumagai and Oba) uses a static permittivity of 22.", "Aligned by the mean electrostatic potential, HSE06's valence-band top lies 0.91 eV below r²SCAN's, and its conduction-band bottom 0.16 eV above r²SCAN's, whose gap is 1.89 eV with the supercell's settings. These values leave out spin–orbit coupling, which hardly changes the ground state's gap. The chemical potentials are bounded by the crystal's competing phases, calculated in our DFT code with r²SCAN at 0 K, and by O₂ at 1000 K and 1 bar, with free energies from CODATA and the NIST-JANAF tables. Any lower form of its own formula is ignored. These energies put the crystal 79 meV per atom above its competing phases of other formulas, so it is taken as level with them, which narrows the chemical potentials' range or fixes them. No growth is in equilibrium with so unstable a crystal. Its own atoms' chemical potentials are on average 0.08 eV higher than those that are used, and one element's may be many times that, which could shift a limit either way.", "p-type limit: 1.78 eV, counted from the valence-band top into the gap. With the Fermi level there, Sn on Zn (2+) costs nothing. This is with chemical potentials, counted from the elements at 0 K, of −5.61 eV for Ba, −2.17 eV for Zn, −3.41 eV for Sn and −1.10 eV for O, in equilibrium with O₂ gas at 1000 K and 1 bar, solid SnO₂ from the Materials Project, solid ZnO from the Materials Project and solid BaSnO₃ from the Materials Project.", "In that growth, with the Fermi level at the valence-band top, the formation energies, in the order in which the donors would pin it, are −3.56 eV for Sn on Zn (2+), −1.98 eV for the O vacancy (2+), −1.81 eV for interstitial Zn (2+), −4.70 eV for Sn on O (6+), −2.96 eV for Zn on O (4+), −1.02 eV for Sn on Ba (2+), −2.20 eV for Sn on O (5+, spin 1/2), −0.78 eV for Zn on O (3+, spin 1/2), −0.80 eV for Sn on O (4+), 0.55 eV for Ba on O (4+), 0.68 eV for interstitial Ba (2+), 0.96 eV for Zn on O (2+), 0.60 eV for Sn on Ba (+, spin 1/2), 0.67 eV for the O vacancy (+, spin 1/2), 2.02 eV for Sn on O (3+, spin 1/2), 4.96 eV for O on Sn (3+, spin 1/2), 4.60 eV for Sn on O (2+), 6.80 eV for O on Sn (2+, spin 1) and 7.95 eV for O on Sn (+, spin 1/2). For interstitial Sn (4+) there is only a rough estimate from PBEsol, by which it would pin the Fermi level later. Sn on Zn (2+) has 6 O at 2.09 to 2.20 Å, where Zn had 4 O at 2.04 Å, and lies 0.5 Å off the site.", "n-type limit: −0.44 eV, counted from the conduction-band bottom into the gap, and so inside the band. Only with the Fermi level there would the Ba vacancy (2−) cost nothing. This is with chemical potentials, counted from the elements at 0 K, of −3.90 eV for Ba, −0.47 eV for Zn, 0.00 eV for Sn and −2.80 eV for O, in equilibrium with elemental Sn, solid SnO₂ from the Materials Project, solid ZnO from the Materials Project and solid BaSnO₃ from the Materials Project.", "In that growth, with the Fermi level at the conduction-band bottom, the formation energies, in the order in which the acceptors would pin it, are 0.88 eV for the Ba vacancy (2−), 1.64 eV for Zn on Sn (2−), 5.13 eV for the Sn vacancy (4−), 2.59 eV for the Zn vacancy (2−), 5.60 eV for O on Ba (4−), 5.68 eV for O on Ba (3−, spin 1/2), 6.39 eV for the Sn vacancy (3−, spin 1/2), 9.78 eV for O on Sn (4−), 5.16 eV for interstitial O (2−), 5.67 eV for Ba on Sn (2−), 5.82 eV for O on Ba (2−), 3.19 eV for Zn on Sn (−, spin 1/2), 10.14 eV for O on Sn (3−, spin 1/2), 7.70 eV for O on Zn (2−), 4.27 eV for the Zn vacancy (−, spin 1/2), 5.42 eV for interstitial O (−, spin 1/2), 11.21 eV for O on Sn (2−), 6.77 eV for O on Ba (−, spin 1/2), 7.55 eV for O on Zn (−, spin 1/2), 7.93 eV for Ba on Sn (−, spin 1/2) and 12.04 eV for O on Sn (−, spin 1/2). Where a defect costs more at a greater charge, by these energies it never takes that charge with the Fermi level in the gap. Around the Ba vacancy (2−), its 12 nearest O (at first 2.80 Å away) move about 0.05 Å outwards, and its 8 nearest Sn (at first 3.37 Å away) move about 0.1 Å inwards.", "HSE06 often falls short in a gap this wide. DD-RSH-CAM, a hybrid whose exact exchange follows the crystal's screening in r²SCAN, puts the band edges 4.1 eV apart, by our DFT code and without spin–orbit coupling. In oxides that is often 0.5 eV or more too wide. With its edges in place of HSE06's, the same defects would give a p-type limit of 2.74 eV and an n-type limit of −0.25 eV. In our tests on four oxides and nitrides, published n-type limits lay within about 0.2 eV of DD-RSH-CAM's, and three p-type ones between the two hybrids'.", "O on Ba (2+), O on Ba (+), O on Zn (2+), O on Zn (+) and O on Sn (4+) are left out, since each doesn't hold that charge here, and takes electrons from the valence band or from distant atoms. Interstitial Sn (2+), Ba on O (2+), O on Zn (4−), O on Zn (3−), O on Sn (6−), O on Sn (5−), Ba on O (2−), Ba on O (−), Zn on O (2−), Zn on O (−), Sn on O (2−) and Sn on O (−) are left out, since each doesn't hold that charge here, and gives electrons to the conduction band or to distant atoms. Whether a defect holds a charge was tested only in PBEsol or r²SCAN, so a state that is left out might be held with the Fermi level between r²SCAN's band edge and HSE06's. The n-type limit lies beyond r²SCAN's own band edge, so such a state could pin the Fermi level sooner. A hole or an electron in a wide orbital that is made of a band's own states is taken to move with that band's edge from r²SCAN to HSE06. The formation energies above include that change, which is 0.91 eV for O on Sn (2+, spin 1), 0.91 eV for O on Sn (+, spin 1/2) and 0.91 eV for Ba on Sn (−, spin 1/2)."]}, "run_times": {"this_property": ["Our DFT code, r²SCAN single point (20 atoms, 32 k-points): 7 s on 4 vCPUs (Intel Xeon).", "Our DFT code, HSE06 single point with band energies (20 atoms, 32 k-points, bands at 1 k-point): 53 s on 16 vCPUs (Intel Xeon).", "Our DFT code, r²SCAN single point with band energies (20 atoms, 5×5×5 k-mesh, bands at 4 k-points): 11 s on 4 vCPUs (Intel Xeon).", "Our DFT code, r²SCAN DFPT Γ-point phonons, permittivity and Born charges with their ground state (20 atoms, 4×4×4 k-mesh, further k-points of its own for the field's response): 71 s on 16 vCPUs (Intel Xeon).", "Our DFT code, r²SCAN DFPT Γ-point phonons with their ground state (20 atoms, 256 k-points): 1.7 min on 16 vCPUs (Intel Xeon).", "pydefect, finite-size charge corrections, 137 runs: 1 to 3 s each on 4 vCPUs (AMD EPYC), summing to 5.1 min.", "Our DFT code, r²SCAN DFPT permittivity and Born charges with their ground state (20 atoms, 4×4×4 k-mesh, further k-points of its own for the field's response): 25 s on 16 vCPUs (Intel Xeon).", "Our DFT code, RPA@r²SCAN dielectric matrix at one q-point with its ground state (20 atoms, 2 k-points, 987 empty bands, 150 eV screening cutoff): 28 s on 16 vCPUs (Intel Xeon).", "Our DFT code, DD-RSH-CAM single point (20 atoms, 32 k-points): 73 s on 16 vCPUs (Intel Xeon).", "Our DFT code, DD-RSH-CAM's screened stand-in single point with band energies (20 atoms, 32 k-points, bands at 1 k-point): 70 s on 16 vCPUs (Intel Xeon).", "Its runs, timed or not, include those on the perfect crystal, and any on an element, but not those behind its hull of competing phases."]}}